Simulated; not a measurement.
{"formula": "Mg2TaN3", "space_group": "C2/m", "property": "point defect", "of": {"defect": "S on N's site", "site": ["N", "8j", 0.2479, 0.1743, 0.2672]}, "method": {"name": "HSE06 supercell at one k-point, with the atoms held where r²SCAN left them after a search in PBEsol, and corrected for its size", "program": "VASP 6.6.1, with our DFT code for the band gap and the permittivities, and pydefect 0.10.1 for the correction", "known_error": "Twenty donors' levels were 0.13 eV from measured ones on average, but the eight deeper than 0.1 eV were 0.3 off and the worst 1.2."}, "notes": ["Charges from +1 to −1 were calculated, in a supercell of 96 atoms whose images lie 10.7 Å apart. There, at one mean-value k-point, away from Γ, VASP relaxed eleven defect structures with PBEsol, and then, with r²SCAN, the best at each charge that the defect held. A relaxation stops, often at its first step in the second functional, once it is predicted to gain under 4 meV more in the first or 8 meV in the second, and that gain is counted. One that runs out of steps may have up to 50 meV left. The size correction (after Kumagai and Oba) uses a static permittivity of 22 to 81 by axis. Of two sites it is on the one that is lowest at a charge of +1, by 0.12 eV in PBEsol. Its other charges were started only there, and on another site its levels may differ.", "Only the nearest neighbours are listed, so longer bonds may be left out.", "A shallow level's depth isn't the hybrid's own, since the model takes its mass and permittivity from the study in r²SCAN.", "The remaining notes are on the crystal's structure and ground state.", "The gap in r²SCAN is typically 20 to 30% too narrow, by our tests."], "caution": "Some of these results are doubtful; see the notes after them.", "structure": {"cell": {"a": 5.35, "b": 9.251, "c": 5.351, "beta": 109.64}, "sites": [["Mg", "2a", 0, 0, 0], ["Mg", "2d", 0, 0.5, 0.5], ["Mg", "4g", 0, 0.3372, 0], ["Ta", "4h", 0, 0.168, 0.5], ["N", "4i", 0.2308, 0, 0.7377], ["N", "8j", 0.2479, 0.1743, 0.2672]], "relaxed_in": "r²SCAN", "starting_structure": "a guess, made by putting other elements into another crystal's structure, and relaxing or resizing it with learned potentials"}, "values": {"host_band_gap_eV": 2.13, "stable_charges": [1, 0], "transition_levels": [{"charges": "+1/0", "above_valence_band_eV": 2.13, "below_conduction_band_eV": 0.0, "kind": "shallow donor"}]}, "ground_state": {"method": "r²SCAN", "program": "our DFT code", "energy_above_hull_meV_per_atom": 0, "magnetic_order": "none"}, "notes_on_the_results": {"notes": ["VASP then ran HSE06 on two of the defect's structures and on the perfect cell, with the atoms held. Those are the states that were stable in r²SCAN or might become so, and the hybrid hasn't tested any other charge. The valence-band top is the perfect cell's highest level, moved by r²SCAN's step from its k-point to the true top, and the gap of 2.1 eV is HSE06's by our DFT code. These values leave out spin–orbit coupling, which narrows the ground state's gap by 0.03 eV.", "As the Fermi level rises through the gap, the defect's charge goes from +1 to 0. (+1/0) is shallow: no deeper state of its electron was found, and a hydrogen-like model with a calculated band mass of 0.42 free-electron masses binds it by under 0.01 eV. No negative state was found to be stable in the gap.", "Counting from the valence-band top, the study from r²SCAN's energies, in the same gap, has (+1/0) shallow, under 0.01 eV from the conduction-band bottom by a hydrogen-like model.", "At a charge of +1, it has 4 Mg at 2.33 Å and 2 Ta at 2.48 Å, where N had 2 Ta at 2.10 Å and 4 Mg at 2.19 to 2.27 Å.", "In HSE06 some of the charge is in a band at a charge of 0, so that state is left out.", "At a charge of −1 the extra electrons spread widely from each of the search's usual starting structures that settled in PBEsol, whose conduction band lies too low. So four distorted starting structures were relaxed again at a k-point where that band lies 0.34 eV higher. None gave a settled structure with those electrons localised in the gap. A DX centre isn't ruled out.", "These further numbers aren't settled. A state at a charge of 0 isn't counted, since some of the charge is in a band. If it is counted, then by HSE06's own states, at +1 and 0, (+1/0) lies 0.30 eV inside the conduction band. The energy of so spread an electron depends on the cell. At its one k-point, the perfect crystal's lowest empty level lies 0.41 eV above the conduction-band bottom, and the electron gains up to 0.13 eV by exchange with itself."]}, "run_times": {"this_property": ["Our DFT code, r²SCAN single point (12 atoms, 84 k-points): 6 s on 4 vCPUs (AMD EPYC).", "Our DFT code, HSE06 single point with band energies (12 atoms, 84 k-points, bands at 2 k-points): 51 s on 16 vCPUs (AMD EPYC).", "Our DFT code, r²SCAN single point with band energies (12 atoms, 180 k-points, bands at 4 k-points): 6 s on 4 vCPUs (AMD EPYC).", "Our DFT code, r²SCAN DFPT Γ-point phonons, permittivity and Born charges with their ground state (12 atoms, 5×5×5 k-mesh, further k-points of its own for the field's response): 26 s on 16 vCPUs (AMD EPYC).", "pydefect, finite-size charge corrections, 11 runs: 3 to 4 s each on 4 vCPUs (AMD EPYC), summing to 35 s.", "Its runs, timed or not, include those on the perfect crystal, and the semilocal search for the defect's structures."]}}